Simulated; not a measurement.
{"formula": "SrAg2SiSe4", "space_group": "I222", "property": "Bader charges", "method": {"name": "r²SCAN+rVV10, with Bader's analysis of the density", "program": "our DFT code", "known_error": "In our tests on over 100 crystals, our DFT code's and VASP's mean charges of an element differed by 0.01 e in the median, and by about 0.3 e at most, in perchlorates, where our DFT code's match a calculation with all the electrons."}, "notes": ["A Bader charge is not an oxidation state: in a salt it's usually smaller, and in an alloy it also counts how the atoms share the space.", "Our own script averages the atoms' charges, and gives any maximum of the density on a bond between two like atoms of a non-metal or metalloid to those atoms.", "The remaining notes are on the crystal's structure and ground state.", "r²SCAN+rVV10 puts Cu's and Ag's filled d levels too high, so such a compound's gap is typically 0.6 to 1.1 eV too narrow, and can close."], "structure": {"cell": {"a": 7.057, "b": 7.105, "c": 7.842}, "sites": [["Ag", "4i", 0, 0, 0.3091], ["Sr", "2b", 0.5, 0, 0], ["Si", "2d", 0, 0.5, 0], ["Se", "8k", 0.1868, 0.3097, 0.1624]], "relaxed_in": "r²SCAN+rVV10", "starting_structure": "a calculated one, made by putting other elements into a structure from the Materials Project or the Crystallography Open Database and relaxing it with the learned potential PET-OMat"}, "values": {"mean_charges_e": {"Ag": 0.3, "Sr": 1.56, "Si": 2.23, "Se": -1.1}, "mean_basin_volumes_Å3": {"Ag": 21.4, "Sr": 20.1, "Si": 8.1, "Se": 31.4}}, "ground_state": {"method": "r²SCAN+rVV10", "program": "our DFT code", "energy_above_hull_meV_per_atom": 0, "magnetic_order": "none"}, "run_times": {"this_property": ["Our DFT code, r²SCAN+rVV10 single point with Bader charges (8 atoms, 192 k-points): 26 s on 4 vCPUs (AMD EPYC)."]}}